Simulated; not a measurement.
{"material": "amorphous Sn₆Se₉₄", "nominal_atomic_percent": {"Se": 94.0, "Sn": 6.0}, "how_its_cells_were_made": "A learned potential (a NEP) cooled 6 melts of about 100 atoms (starting temperature 1200 K) at 0.7 K/ps, under 0.3 GPa, and another, PET-MAD, annealed them. VASP, in r²SCAN+rVV10 without spin, then relaxed each glass's atoms and volume at 0 K. The melts were cooled under a load, which was chosen to bring six trial glasses near their measured densities. So fast a quench leaves more disorder than a real glass has, and the composition may really crystallise or unmix.", "cell": "Number 3 of 6. One cell's values scatter about the glass's.", "atoms_in_the_cell": {"Se": 94, "Sn": 6}, "structure": {"method": "A learned potential's quench, last relaxed in r²SCAN+rVV10 by our DFT code.", "cubic_cell_side_angstrom": 14.646, "positions_angstrom": {"Se": [[4.71, 1.18, 12.53], [10.91, 10.52, 14.0], [13.49, 3.87, 6.09], [2.57, 8.52, 5.22], [6.96, 9.16, 10.55], [6.12, 11.89, 7.13], [11.39, 9.41, 1.88], [12.72, 14.1, 8.49], [5.26, 8.34, 9.22], [4.91, 5.72, 6.23], [5.17, 11.2, 5.05], [13.46, 1.22, 2.6], [4.8, 4.05, 4.58], [8.26, 4.07, 4.91], [6.67, 14.11, 9.44], [8.5, 9.09, 6.06], [14.56, 12.9, 7.8], [5.94, 7.3, 1.59], [1.61, 0.74, 5.03], [13.43, 8.53, 0.91], [10.25, 12.93, 3.09], [6.68, 2.27, 2.01], [3.72, 9.94, 8.37], [6.37, 14.62, 2.55], [13.26, 0.2, 10.68], [7.56, 0.37, 6.0], [12.06, 10.66, 5.23], [5.61, 0.18, 4.76], [4.94, 4.5, 0.3], [2.49, 3.53, 11.72], [7.64, 0.95, 11.27], [10.6, 6.33, 7.5], [4.96, 8.88, 5.28], [1.73, 10.02, 3.66], [6.09, 5.2, 10.95], [2.63, 13.27, 5.18], [5.62, 12.5, 10.64], [0.14, 6.08, 10.8], [8.1, 5.38, 13.94], [0.52, 2.41, 8.5], [3.65, 7.95, 1.37], [8.14, 12.71, 6.33], [2.57, 11.4, 0.49], [3.71, 4.95, 8.08], [0.82, 11.69, 5.04], [2.6, 4.18, 3.73], [8.74, 9.92, 9.15], [3.26, 13.0, 10.37], [0.8, 5.3, 0.24], [5.97, 10.18, 13.81], [11.29, 6.75, 12.95], [9.47, 13.69, 1.02], [14.2, 10.62, 8.39], [12.91, 0.37, 4.73], [9.22, 12.02, 10.1], [12.01, 10.36, 7.57], [5.18, 3.69, 9.39], [13.53, 7.4, 9.35], [8.7, 3.12, 2.75], [9.78, 6.78, 11.19], [11.65, 9.72, 11.86], [6.74, 14.62, 13.12], [11.59, 8.55, 4.23], [9.05, 8.74, 3.81], [0.82, 0.92, 10.33], [7.61, 10.45, 0.78], [2.2, 7.28, 10.56], [10.57, 0.12, 4.52], [2.98, 0.17, 13.69], [11.01, 5.32, 3.43], [8.38, 6.98, 7.14], [13.78, 1.85, 13.76], [11.22, 14.57, 14.35], [13.94, 6.13, 5.66], [3.04, 7.63, 12.73], [10.6, 2.3, 7.75], [8.93, 3.29, 13.22], [0.33, 7.17, 7.47], [12.36, 3.73, 10.79], [2.77, 1.58, 0.98], [14.62, 12.42, 12.53], [14.21, 7.28, 2.7], [9.85, 6.49, 0.27], [0.29, 14.18, 1.81], [2.62, 10.75, 10.3], [12.69, 3.88, 13.13], [1.13, 10.59, 13.47], [4.55, 12.06, 14.02], [11.52, 11.67, 10.62], [13.75, 12.16, 1.94], [13.12, 5.15, 2.45], [8.67, 3.06, 8.84], [2.24, 1.91, 6.99], [6.52, 9.35, 2.62]], "Sn": [[12.69, 12.46, 14.27], [10.82, 4.26, 5.9], [9.82, 4.17, 10.92], [2.94, 5.5, 1.58], [4.12, 5.29, 12.65], [1.4, 2.99, 13.98]]}}, "density": {"method": "The volume that VASP's r²SCAN+rVV10 gave after the learned potential's quench.", "known_error": "It was about 4% under the measured density in 32 chalcogenide glasses and films.", "g_per_cm3": 4.3}, "thermal_conductivity": {"method": "Calculated by the harmonic theory of Allen and Feldman, in r²SCAN+rVV10 without spin, by our plane-wave PAW DFT code. That relaxed the cell's atoms again at its volume, to 0.003 eV/Å, and found its force constants by perturbation theory, at 300 eV and Γ. They were interpolated to 4×4×4 wavevectors, with the long-ranged forces of the Born charges. A mode's diffusivity sums its couplings to the others by the heat flux, and we gave that sum's delta function a Gaussian's standard deviation of 0.34 meV, which is four spacings of the lower half of the modes. The modes have Bose–Einstein statistics, and the structure is frozen at every temperature. Anharmonicity, the long free paths of sound waves, any electrons' heat and a film's interfaces are left out.", "known_error": "It usually reads low, and it failed its check on changes. For about 35 chalcogenide glasses and films at room temperature, it gave a median of about 0.75 of the measured value, and 0.6 to 1.15 for eight in ten. Most bulk selenides read about 0.7, as did Ge₂Sb₂Te₅, the best-measured film, while one laboratory's films and two Te-rich glasses mostly read high. It followed the changes among bulk Ge–Ga–Se glasses, but among like tellurides it did worse than assuming none. Other temperatures are unchecked, and many such glasses soften or crystallise below 600 K.", "cautions": ["Some of these results are doubtful; see the notes after them."], "at_300_k_w_per_m_k": 0.123, "along_x_y_and_z_at_300_k_w_per_m_k": [0.123, 0.112, 0.135], "by_temperature_w_per_m_k": {"100 K": 0.114, "150 K": 0.119, "200 K": 0.122, "250 K": 0.123, "300 K": 0.123, "400 K": 0.124, "500 K": 0.124, "600 K": 0.124}, "notes_on_the_results": {"cautions": ["In this cell, some interpolated modes away from Γ are imaginary, and are left out."]}}, "dielectric_response": {"method": "Perturbation theory in r²SCAN+rVV10 by our DFT code, on one shifted k-point, with the ions' part from the harmonic modes at Γ. One soft mode can dominate that part in a cell.", "known_error": "These weren't checked against measurements, and defect levels in a quenched cell's gap can inflate them. In 99 chalcogenide cells the electronic constant was a median 6% above that of a method in VASP, and the static one 9%. In this cell, the program warned that the k-points may be too few for this response.", "electronic_dielectric_constant": 7.46, "static_dielectric_constant": 11.7, "mean_born_charges_e": {"Se": -0.19, "Sn": 2.93}}, "run_times": ["r²SCAN+rVV10 relaxation, perturbation theory with a field and Allen–Feldman sums in our DFT code (100 atoms): 1,351 s on 16 vCPUs (AMD EPYC)."]}